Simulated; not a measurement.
{"material": "amorphous Al₇₇Si₁₇Ca₆ oxide", "family": "silicate glasses and oxynitrides", "design": {"base": "Al", "second": "Si", "second_percent": 17, "third": "Ca", "third_percent": 6, "fourth": null, "fourth_percent": 0, "nitrogen": 0}, "nominal_atomic_percent": {"Al": 30.14, "Ca": 2.35, "O": 60.86, "Si": 6.65}, "method": "One cell of this glass, which learned potentials quenched from the melt and DFT then relaxed. One cell's values scatter about the glass's. Springs kept the hot anions from pairing. So fast a quench leaves more disorder than a real glass has, and the composition may really crystallise or unmix. VASP then calculated the cells in r²SCAN+rVV10 at one k-point, without spin. A cell counts as relaxed if no force is over 0.15 eV/Å. A learned potential proposes how the ions follow a strain or a field, and directions in which it slides are pinned. That can leave one cell's modulus a fifth too high. The moduli are Voigt's averages, an upper bound. Neighbours are counted within 1.32 times the cation's usual distance to its three nearest anions, and their means are over the cations. The mean bond length averages each kind of bond's median. The formation energy is from the elements' crystals and molecules, whose runs had their own cutoff and k-meshes, with no correction. The electrons' responses are plain r²SCAN's. The spectrum is of independent electrons on a finer mesh, with the empty bands raised by HSE06's shift. Tauc's line is fitted where α is 30,000 to 200,000 per cm, and no gap is given where it ends well below the cells' lowest transitions. The index is at 633 nm, from ε∞ in a finite field, with that spectrum's dispersion.", "check_against_measurements": {"summary": "Against measurements on dense films and bulk glasses of oxides and oxynitrides, this method's mean error, and its root-mean-square error in a change, were: density 1% low and 5% (45 cases); Young's modulus 18% low and 21% (29 cases); index 1% high and 3% (34 cases); dielectric constant κ 3% low and 37% (76 cases); Tauc gap 13% low and 23% (31 cases, and 1 with no value). Over amorphous materials of all sorts, they were 1% high and 2% for 50 bond lengths, and 1% high and 13% for 53 coordination numbers. No formation energy or thermal conductivity was compared.", "properties": {"density": {"bar": "met", "least_change_taken_as_resolved": "12%"}, "Young's modulus": {"bar": "missed, with an error in a change of 21% (23% among films), against a bar of 11% and 64% for predicting no change", "least_change_taken_as_resolved": "26%"}, "refractive index": {"bar": "missed, with an error in a change of 4.1% among films, against a bar of 3.5% and 19% for predicting no change", "least_change_taken_as_resolved": "7%"}, "dielectric constant κ": {"bar": "missed, with an error in a change of 37% (45% among films), against a bar of 15% and 90% for predicting no change", "least_change_taken_as_resolved": "57%"}, "Tauc gap": {"bar": "missed, with an error in a change of 23%, against a bar of 9% and 39% for predicting no change", "least_change_taken_as_resolved": "26%"}, "mean bond length": {"bar": "missed, with an error in a change of 2.7% among films, against a bar of 2% and 22% for predicting no change", "least_change_taken_as_resolved": "4%"}, "mean coordination number": {"bar": "missed, with an error in a change of 13% (15% among films), against a bar of 10% and 69% for predicting no change", "least_change_taken_as_resolved": "17%"}}}, "atoms_in_the_cell": {"Al": 30, "Ca": 3, "O": 60, "Si": 6}, "density_g_per_cm3": 3.065, "youngs_modulus_gpa": 155.089, "mean_coordination": 4.692, "mean_bond_length_angstrom": 1.859, "formation_energy_ev_per_atom": -3.202, "bulk_modulus_gpa": 114.554, "shear_modulus_gpa": 60.85, "failures": [], "structure_from_the_learned_potential": {"cubic_cell_side_angstrom": 10.365, "positions_angstrom": {"Al": [[4.88, 2.494, 3.503], [0.891, 8.136, 9.02], [8.475, 3.738, 0.093], [7.329, 8.95, 6.644], [3.288, 0.1, 2.676], [3.365, 9.458, 0.197], [1.985, 1.717, 9.369], [3.666, 4.334, 5.411], [5.914, 2.798, 6.583], [5.016, 5.722, 3.077], [7.251, 1.374, 8.855], [8.175, 4.127, 7.354], [0.719, 0.734, 1.158], [6.262, 10.282, 1.822], [0.451, 2.705, 6.392], [1.506, 5.671, 3.349], [1.073, 4.142, 0.831], [4.647, 8.181, 7.73], [6.254, 5.933, 6.137], [3.046, 6.493, 0.512], [1.799, 2.75, 3.576], [8.905, 8.58, 1.042], [6.312, 9.12, 9.616], [6.468, 3.144, 1.548], [9.423, 2.832, 3.012], [0.038, 5.106, 8.679], [7.978, 5.86, 2.146], [4.781, 1.791, 9.47], [10.185, 0.418, 8.17], [9.923, 0.035, 3.481]], "Ca": [[1.859, 0.155, 6.016], [5.906, 5.474, 9.447], [0.274, 7.642, 5.981]], "O": [[0.656, 6.647, 8.116], [3.462, 8.422, 6.372], [0.786, 9.315, 7.699], [6.811, 7.684, 5.416], [3.449, 2.9, 8.883], [7.101, 7.483, 9.449], [1.794, 5.681, 1.499], [8.37, 2.623, 1.469], [3.086, 9.713, 4.226], [5.745, 1.745, 7.917], [4.548, 9.811, 1.618], [5.442, 3.995, 2.769], [4.57, 8.52, 9.539], [8.629, 7.958, 7.274], [4.997, 5.44, 4.932], [8.107, 5.312, 5.814], [1.793, 2.347, 5.297], [2.128, 10.088, 1.466], [9.837, 3.387, 4.873], [6.049, 1.591, 2.509], [3.683, 5.593, 9.451], [3.021, 4.638, 6.976], [7.606, 2.593, 6.096], [1.546, 4.389, 9.279], [9.999, 4.0, 7.322], [0.534, 1.478, 2.891], [5.394, 6.668, 7.454], [4.74, 2.81, 5.27], [9.92, 4.631, 0.063], [6.76, 9.379, 3.292], [6.643, 6.591, 3.073], [0.611, 3.871, 2.618], [8.45, 4.537, 3.265], [1.172, 1.749, 7.802], [9.053, 7.128, 1.928], [0.562, 0.448, 9.803], [1.478, 2.409, 0.598], [2.689, 4.406, 3.94], [2.254, 7.099, 4.289], [6.053, 9.278, 7.763], [4.711, 7.772, 3.941], [3.388, 0.606, 9.596], [6.328, 4.39, 7.241], [4.359, 6.375, 1.615], [6.121, 0.585, 10.047], [9.586, 8.032, 9.774], [8.555, 5.626, 8.541], [5.609, 3.056, 0.042], [7.289, 9.233, 0.804], [2.223, 7.997, 10.201], [8.672, 1.325, 3.912], [7.282, 4.833, 0.875], [3.311, 1.845, 3.046], [8.452, 0.213, 8.483], [7.468, 10.362, 5.722], [8.048, 3.004, 8.917], [0.19, 9.48, 4.745], [0.028, 5.921, 4.431], [9.761, 1.204, 6.381], [9.766, 9.927, 1.79]], "Si": [[8.509, 7.268, 8.73], [6.328, 8.001, 3.887], [3.356, 8.184, 4.737], [9.201, 4.875, 4.686], [2.995, 4.428, 8.565], [8.376, 1.26, 5.527]]}}, "structure_relaxed_by_dft": {"cubic_cell_side_angstrom": 10.369, "positions_angstrom": {"Al": [[4.882, 2.502, 3.5], [0.893, 8.144, 9.025], [8.473, 3.74, 0.091], [7.324, 8.941, 6.636], [3.294, 0.099, 2.68], [3.368, 9.461, 0.203], [1.99, 1.718, 9.373], [3.661, 4.338, 5.41], [5.914, 2.797, 6.583], [5.016, 5.735, 3.086], [7.254, 1.379, 8.858], [8.173, 4.127, 7.358], [0.725, 0.731, 1.159], [6.269, 10.295, 1.817], [0.452, 2.708, 6.395], [1.502, 5.673, 3.345], [1.072, 4.141, 0.83], [4.65, 8.182, 7.739], [6.254, 5.933, 6.139], [3.046, 6.497, 0.516], [1.799, 2.748, 3.574], [8.913, 8.585, 1.04], [6.315, 9.127, 9.62], [6.467, 3.154, 1.552], [9.426, 2.827, 3.01], [0.035, 5.106, 8.683], [7.98, 5.864, 2.145], [4.781, 1.796, 9.479], [10.198, 0.423, 8.173], [9.925, 0.034, 3.479]], "Ca": [[1.859, 0.158, 6.016], [5.906, 5.484, 9.452], [0.264, 7.645, 5.982]], "O": [[0.653, 6.651, 8.128], [3.474, 8.414, 6.375], [0.791, 9.318, 7.697], [6.813, 7.682, 5.412], [3.448, 2.903, 8.889], [7.106, 7.489, 9.459], [1.794, 5.679, 1.498], [8.372, 2.624, 1.472], [3.089, 9.717, 4.231], [5.745, 1.748, 7.923], [4.556, 9.816, 1.624], [5.441, 4.007, 2.771], [4.573, 8.528, 9.545], [8.628, 7.964, 7.276], [4.994, 5.443, 4.935], [8.103, 5.311, 5.815], [1.791, 2.346, 5.297], [2.133, 10.087, 1.472], [9.835, 3.382, 4.875], [6.05, 1.597, 2.51], [3.68, 5.601, 9.457], [3.017, 4.639, 6.977], [7.612, 2.591, 6.112], [1.542, 4.39, 9.286], [10.001, 3.998, 7.327], [0.541, 1.469, 2.895], [5.415, 6.677, 7.46], [4.745, 2.819, 5.267], [9.921, 4.628, 0.059], [6.773, 9.386, 3.287], [6.646, 6.592, 3.068], [0.609, 3.864, 2.616], [8.452, 4.539, 3.262], [1.173, 1.756, 7.808], [9.062, 7.132, 1.929], [0.579, 0.438, 9.805], [1.478, 2.41, 0.596], [2.683, 4.406, 3.94], [2.257, 7.097, 4.282], [6.062, 9.278, 7.769], [4.715, 7.774, 3.938], [3.395, 0.611, 9.614], [6.328, 4.389, 7.237], [4.357, 6.384, 1.622], [6.125, 0.586, 10.05], [9.592, 8.042, 9.778], [8.56, 5.629, 8.544], [5.602, 3.061, 0.048], [7.298, 9.242, 0.802], [2.224, 8.0, 10.209], [8.679, 1.326, 3.917], [7.285, 4.834, 0.879], [3.314, 1.847, 3.042], [8.472, 0.235, 8.501], [7.477, 10.36, 5.729], [8.039, 3.015, 8.917], [0.186, 9.483, 4.748], [0.034, 5.915, 4.437], [9.77, 1.203, 6.391], [9.772, 9.933, 1.787]], "Si": [[8.514, 7.274, 8.734], [6.333, 8.005, 3.879], [3.358, 8.184, 4.737], [9.202, 4.873, 4.688], [2.992, 4.432, 8.571], [8.383, 1.258, 5.536]]}}, "run_times": ["melt and quench on the learned potential PET-MAD-S 1.6 (with VASP's single points, to correct its pressure), 6 runs (99 to 100 atoms): 7,233 to 8,158 s each on 4 vCPUs (AMD EPYC).", "r²SCAN+rVV10 relaxation in VASP, 6 runs (99 to 100 atoms): 176 to 675 s each on 16 vCPUs (AMD EPYC, Intel Xeon).", "r²SCAN response to a field in VASP, 4 runs (99 to 100 atoms): 868 to 955 s each on 16 vCPUs (AMD EPYC).", "r²SCAN+rVV10 force constants in VASP, 4 runs (99 to 100 atoms): 381 to 632 s each on 16 vCPUs (AMD EPYC, Intel Xeon).", "r²SCAN+rVV10 elastic constants in VASP, 6 runs (99 to 100 atoms): 723 to 1,073 s each on 16 vCPUs (AMD EPYC).", "HSE06 levels in VASP, 4 runs (99 to 100 atoms): 117 to 169 s each on 16 vCPUs (AMD EPYC, Intel Xeon).", "r²SCAN optical spectrum in VASP, 4 runs (99 to 100 atoms): 344 to 598 s each on 16 vCPUs (AMD EPYC, Intel Xeon)."]}